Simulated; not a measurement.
{"formula": "RuPd3Pt12", "space_group": "P4/mmm", "property": "magnetocrystalline anisotropy and orbital moments", "method": {"name": "r²SCAN with spin–orbit coupling, in the projected form, by second variation, summed by tetrahedra", "program": "dft", "known_error": "On 20 ferromagnetic metals in our tests, given their measured structures and orders, it had the measured easy direction for 16 and the anisotropy constant within a factor of two for 10, but another order can reverse its sign. r²SCAN has no unique form for spins that can tilt. On 60 random magnets with small cells, in the DFT code but with smearing, older PAW data and coarser k-meshes, the spin–orbit part in its multicollinear form, which we trust less, differed from the projected form's by a median of 21%, and had the other sign for 6. In the projected form, second variation came within 10% of self-consistent runs for 56 of the 58 of those that had both."}, "notes": ["With so heavy an element, second variation can be a third off a self-consistent result.", "The anisotropy is for 0 K, and includes the dipolar energy. We haven't tested the orbital moments against measurements.", "An element's sites are numbered as they come in the structure.", "The remaining notes are on the crystal's structure and ground state.", "The magnetic orders were compared without spin–orbit coupling, which is strong on Ru, and can change which is lowest.", "r²SCAN can give a metal moments that are too large, or that the real one lacks, and can choose the wrong order."], "values": {"anisotropy_constant_MJ_per_m3": -1.93, "anisotropy_energy_meV_per_magnetic_atom": -2.9, "easy_plane_at_right_angles_to": "c", "direction_is_clear_of_the_k_point_error": true, "field_that_turns_it_out_of_the_plane_T": 19, "spin_magnetisation_T": 0.25, "orbital_moments_μB": {"spins along c": {"Ru": 0.095, "Pd1": -0.026, "Pd2": -0.007, "Pt1": 0.051, "Pt2": 0.04, "Pt3": 0.077, "Pt4": 0.055, "Pt5": 0.038}, "spins along [110]": {"Ru": 0.114, "Pd1": -0.021, "Pd2": -0.013, "Pt1": 0.048, "Pt2": 0.016, "Pt3": 0.068, "Pt4": 0.056, "Pt5": 0.045}}}, "structure": {"cell": {"a": 3.925, "c": 15.714}, "sites": [["Ru", "1a", 0, 0, 0], ["Pd", "1b", 0, 0, 0.5], ["Pd", "2g", 0, 0, 0.2488], ["Pt", "1c", 0.5, 0.5, 0], ["Pt", "1d", 0.5, 0.5, 0.5], ["Pt", "2h", 0.5, 0.5, 0.2495], ["Pt", "4i", 0, 0.5, 0.1226], ["Pt", "4i", 0, 0.5, 0.3749]], "relaxed_in": "r²SCAN", "starting_structure": "a calculated one from the Alexandria database"}, "ground_state": {"method": "r²SCAN", "program": "dft", "energy_above_hull_meV_per_atom": 9, "magnetic_order": "ferromagnetic"}, "notes_on_the_results": {"notes": ["Spin–orbit coupling is added to the collinear state by second variation. In r²SCAN the spin moments within atomic spheres are Ru 1.71, Pd1 0.21, Pd2 0.16, Pt1 0.40, Pt2 0.09, Pt3 0.29, Pt4 0.33, Pt5 0.16 μB. The magnetic atoms are taken to be those of Ru.", "The spins lie in the plane at right angles to c. Along c they cost 2.92 meV per magnetic atom more, so K = −1.93 MJ/m³, to within about 0.10 from the k-points and how they are summed.", "In meV per magnetic atom, the energy along [110] less that along c is made of −2.62 from spin–orbit coupling in second variation with smearing, −0.28 from removing the smearing and −0.02 from the dipolar fields between the atoms (without a sample's shape). Half the change in each element's spin–orbit energy is Ru +0.51, Pd +0.54, Pt −4.15. That splits what two elements cause together equally between them, and would add up to the first part if second order were exact.", "Orbital moments are means over a site's atoms, projected on orthogonalised (Löwdin) atomic orbitals, in second variation, and positive where parallel to the atom's spin.", "As a magnet it has no easy axis, and so no magnetic hardness.", "The dipolar part is summed over the spin density of the run without spin–orbit coupling. It leaves out each atom's field on itself, taking an atom to be all the points that lie nearest to it.", "In its projected form, r²SCAN sees the spin density only along the direction that is being tested, so a tilt of the spins away from that direction has no exchange field.", "The finest k-mesh has 5,400 points. The directions' energies are summed on it by tetrahedra, which have no smearing but converge more slowly with the k-mesh. The density, the spin and orbital moments and the elements' shares have a Gaussian smearing of 0.1 eV. The PAW data and the cutoff, of 627 eV, are the defaults of the DFT code."]}, "run_times": {"this_property": ["r²SCAN single point (16 atoms, 200 k-points, spin-polarised): 42 s on 8 vCPUs (Intel Xeon).", "NumPy and SciPy, dipolar sum over the spin density: 6 s on 8 vCPUs (Intel Xeon).", "r²SCAN single point with force-theorem magnetic anisotropy, continued from the converged state, 2 runs (16 atoms, 200 k-points, spin-polarised): 4.1 min (1,600-point k-mesh for the non-self-consistent bands) and 9.7 min (5,400-point k-mesh for the non-self-consistent bands) on 8 vCPUs (Intel Xeon).", "Together these used 2.0 vCPU-hours."]}}